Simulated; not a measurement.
{"formula": "CrSbS", "space_group": "P2_13", "property": "orbital make-up of the electronic states", "method": {"name": "r²SCAN, with Löwdin's projections of the states", "program": "our DFT code", "known_error": "In our tests on 61 crystals, our DFT code and VASP agreed within 0.05 eV on a centre and 1 point on a share nine times in ten, but another choice of orbitals often changes a share by 10 to 60% of itself, and typically moves a centre by 0.1 eV, or by 0.3 for an early metal's d and 0.7 for a metal's p."}, "notes": ["Our DFT code projects the states on free atoms' orbitals, made orthogonal by Löwdin's method, and our own script averages over energy, so counts and shares are approximate.", "A shell's centre is the mean energy of the middle 80% of its filled states, over all its element's atoms, and its marks are the means around their 10% and 90% points. Its count includes its share of the bonds, so a formally empty shell has one too.", "Energies are from the valence-band top, and states are counted down to −17 eV. A shell may have gaps between its marks, so its centre is a mean and needn't be a level. Weight in a distant band can pull a mark far out, and the centre too.", "The shares of the highest filled and the lowest empty state are means over any states that are degenerate with them. Those within 0.3 eV can differ, since a flatter band nearby can outweigh that state.", "The rest of the states lies in shells that aren't named, such as most elements' outer s, or in no orbital, as between the atoms. Most metals' empty p shells aren't projected on, so their neighbours' counts and shares take in part of that weight.", "These states are calculated without spin–orbit coupling, which would split Sb 5p.", "The remaining notes are on the crystal's structure and ground state.", "r²SCAN can choose the wrong magnetic order, or give one to a crystal that really has none."], "caution": "The crystal's structure or ground state is in some doubt; see the notes after the results.", "values": {"filled_shells": {"Cr 3d": {"electrons_per_atom": 4.8, "centre_eV": -1.81, "lower_mark_eV": -4.5, "upper_mark_eV": -0.7}, "Sb 5s": {"electrons_per_atom": 1.7, "centre_eV": -8.66, "lower_mark_eV": -10.7, "upper_mark_eV": -4.5}, "Sb 5p": {"electrons_per_atom": 3.3, "centre_eV": -2.37, "lower_mark_eV": -6.6, "upper_mark_eV": -0.4}, "S 3p": {"electrons_per_atom": 4.6, "centre_eV": -3.88, "lower_mark_eV": -6.1, "upper_mark_eV": -1.5}}, "shares_within_0.3_eV_of_the_valence_band_top_percent": {"Sb 5p": 55, "Cr 3d": 25, "S 3p": 15, "the rest": 5}, "shares_within_0.3_eV_of_the_conduction_band_bottom_percent": {"Cr 3d": 62, "S 3p": 12, "Sb 5p": 10, "Sb 5s": 9, "the rest": 8}, "shares_of_the_highest_filled_state_percent": {"Sb 5p": 58, "Cr 3d": 19, "S 3p": 19, "the rest": 4}, "shares_of_the_lowest_empty_state_percent": {"Cr 3d": 68, "Sb 5s": 9, "S 3p": 7, "Sb 5p": 7, "the rest": 9}, "other_spins_edge_below_the_valence_band_top_eV": 0.13, "other_spins_edge_above_the_conduction_band_bottom_eV": 0.46, "top_and_bottom_have_opposite_spins": true}, "structure": {"cell": {"a": 6.223}, "sites": [["Cr", "4a", 0.0225, 0.0225, 0.0225], ["Sb", "4a", 0.3796, 0.3796, 0.3796], ["S", "4a", 0.6128, 0.6128, 0.6128]], "relaxed_in": "r²SCAN", "starting_structure": "a calculated one from the Alexandria database"}, "ground_state": {"method": "r²SCAN", "program": "our DFT code", "energy_above_hull_meV_per_atom": 143, "magnetic_order": "ferromagnetic"}, "notes_on_the_results": {"notes": ["The remaining notes are on the crystal's structure and ground state.", "Without a U, the gap in r²SCAN of a compound with moments on an open d shell can be several times too narrow."]}, "run_times": {"this_property": ["Our DFT code, r²SCAN single point with density of states (12 atoms, 5×5×5 k-mesh, 9×9×9 k-mesh for the density of states, spin-polarised): 20 s on 16 vCPUs (AMD EPYC)."]}}